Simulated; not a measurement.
{"formula": "P2S7", "space_group": "P2_1/c", "property": "surface energy and band edges", "of": {"face": "(1 1 0)", "termination": "S (out of PS), with S at 1.15 Å, S at 1.70 Å, P (out of PS) at 1.81 Å and S at 1.90 Å beneath it as cut"}, "method": {"name": "r²SCAN+rVV10 on a slab, with HSE06 for the band edges that are marked so", "program": "dft", "known_error": "In our tests on ten faces, ionisation energies were on average 0.4 eV off in HSE06 and 0.8 in r²SCAN, and up to 1.1 and 1.7 too low (MgO), and seven faces' affinities 0.3 and 0.4 eV off on average, and up to 0.9 and 1.2; the surface energy is untested."}, "notes": ["Layers, chains or molecules can stay where the learned potential left them, with forces under the limit, so the outer atoms' moves are unsure.", "The cut isn't flat, but goes round some atoms.", "The cut breaks no bond between nearest neighbours.", "The slab is bare and stoichiometric. A learned potential (PET-OMat) chose its cut and starting positions, from which r²SCAN+rVV10 relaxed it, with its middle held. A reconstruction may have been missed.", "The remaining notes are on the crystal's structure and ground state.", "The gap in r²SCAN+rVV10 is typically 20 to 30% too narrow, by our tests."], "values": {"surface_energy_J_per_m2": 0.15, "ionisation_energy_eV": 6.52, "electron_affinity_eV": 4.26, "ionisation_energy_hse06_eV": 6.91, "electron_affinity_hse06_eV": 3.94, "gap_at_face_eV": 2.26, "tensile_surface_stress_averaged_over_directions_N_per_m": 0.0, "outer_atoms_move_out_from_slab_middle_A": {"S": 0.01}}, "structure": {"cell": {"a": 6.506, "b": 10.755, "c": 12.64, "beta": 93.64}, "sites": [["P", "4e", 0.02, 0.1824, 0.1005], ["P", "4e", 0.3432, 0.7059, 0.8197], ["S", "4e", 0.0325, 0.6461, 0.8224], ["S", "4e", 0.0766, 0.2204, 0.9414], ["S", "4e", 0.1533, 0.6571, 0.1058], ["S", "4e", 0.2336, 0.0708, 0.1548], ["S", "4e", 0.2875, 0.6205, 0.3942], ["S", "4e", 0.404, 0.7404, 0.6605], ["S", "4e", 0.4476, 0.0969, 0.6187]], "relaxed_in": "r²SCAN+rVV10", "starting_structure": "a calculated one from the Materials Project", "slab": {"atoms": 108, "thickness_A": 16.7, "surface_cell": {"a": 12.64, "b": 12.57, "gamma": 91.9}}}, "ground_state": {"method": "r²SCAN+rVV10", "program": "dft", "energy_above_hull_meV_per_atom": 0, "magnetic_order": "none"}, "run_times": {"this_property": ["The learned potential PET-OMat, first guess at the structure, which DFT may not use (36 atoms): 12 s on 4 vCPUs (AMD EPYC).", "The learned potential PET-OMat, screening and relaxations of candidate slabs, 4 runs: from 3.5 min (at most 128 atoms, 1 face) to 8.2 min (at most 128 atoms, 12 faces) on 16 vCPUs, summing to 22 min.", "r²SCAN+rVV10 relaxation in a fixed cell, 8 runs (cell with vacuum): from 21 s (36 atoms, 6 k-points, 8 steps) to 1.9 min (108 atoms, 4 k-points, 7 steps) on 16 vCPUs (AMD EPYC), summing to 10 min.", "r²SCAN+rVV10 single point, 14 runs: from 12 s (36 atoms, 24 k-points) to 62 s (108 atoms, 4 k-points, cell with vacuum) on 16 vCPUs (AMD EPYC), summing to 6.8 min.", "r²SCAN+rVV10 single point (36 atoms, 2 k-points, cell with vacuum): 24 s on 4 vCPUs (AMD EPYC).", "r²SCAN+rVV10 single point with band energies, 6 runs: from 8 s (36 atoms, 18 k-points, bands at 1 k-point) to 2.4 min (108 atoms, 4 k-points, bands at 12 k-points, cell with vacuum) on 16 vCPUs (AMD EPYC), summing to 7.0 min.", "HSE06 single point with band energies (36 atoms, 8 k-points, bands at 2 k-points): 34 s on 32 vCPUs (AMD EPYC).", "HSE06 single point, 2 runs (cell with vacuum): 88 s (36 atoms, 2 k-points) and 6.2 min (72 atoms, 1 k-point) on 16 vCPUs (AMD EPYC).", "HSE06 single point, 2 runs (72 atoms, 2 k-points, cell with vacuum): 18 to 26 min each on 32 vCPUs (AMD EPYC).", "Together these used 38 vCPU-hours.", "These runs were for 4 cuts of its faces together."]}}